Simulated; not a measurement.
{"formula": "SrEuAuSb", "space_group": "F-43m", "property": "Bader charges", "method": {"name": "r²SCAN+rVV10, with Bader's analysis of the density", "program": "our DFT code", "known_error": "In our tests on over 100 crystals, our DFT code's and VASP's mean charges of an element differed by 0.01 e in the median, and by about 0.3 e at most, in perchlorates, where our DFT code's match a calculation with all the electrons."}, "notes": ["A Bader charge is not an oxidation state: in a salt it's usually smaller, and in an alloy it also counts how the atoms share the space.", "Our own script averages the atoms' charges, and gives any maximum of the density on a bond between two like atoms of a non-metal or metalloid to those atoms.", "The values leave out spin–orbit coupling.", "The remaining notes are on the crystal's structure and ground state.", "r²SCAN can make the volume of a compound of divalent Eu 5% too small.", "r²SCAN puts europium's filled 4f states too high, so the real gap may be much wider than r²SCAN's.", "The ground state's two gaps alone don't show whether spin–orbit coupling has inverted the bands.", "r²SCAN+rVV10 can choose the wrong magnetic order, or give one to a crystal that really has none."], "values": {"mean_charges_e": {"Sr": 1.38, "Eu": 1.31, "Au": -1.14, "Sb": -1.55}, "mean_basin_volumes_Å3": {"Sr": 19.3, "Eu": 21.6, "Au": 34.0, "Sb": 41.0}}, "structure": {"cell": {"a": 7.739}, "sites": [["Sr", "4a", 0, 0, 0], ["Eu", "4b", 0.5, 0.5, 0.5], ["Au", "4c", 0.25, 0.25, 0.25], ["Sb", "4d", 0.75, 0.75, 0.75]], "relaxed_in": "r²SCAN+rVV10", "starting_structure": "a calculated one from the Alexandria database"}, "ground_state": {"method": "r²SCAN+rVV10", "program": "our DFT code", "energy_above_hull_meV_per_atom": 41, "magnetic_order": "ferromagnetic"}, "run_times": {"this_property": ["Our DFT code, r²SCAN+rVV10 single point with Bader charges (4 atoms, 432 k-points, spin-polarised): 37 s on 4 vCPUs (Intel Xeon)."]}}